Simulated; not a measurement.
{"formula": "Sr3Mg2Cu2As4", "space_group": "P-3m1", "property": "point defect", "of": {"defect": "As vacancy", "site": ["As", "2d", "1/3", "2/3", 0.6113]}, "method": {"name": "r²SCAN supercell at one k-point, searched from several starting structures in PBEsol, corrected for its size, and set against HSE06's band edges", "program": "VASP 6.6.1, with our DFT code for the band edges and the permittivity, and pydefect 0.10.1 for the correction", "known_error": "Seven anion vacancies' levels were 0.6 eV from measured ones on average; formation energies were 0.5 eV off for Schottky and Frenkel pairs, nearly all in halides, and a like calculation of neutral oxygen vacancies was 0.8 eV off."}, "caution": "Some of these results are doubtful; see the notes after them.", "structure": {"cell": {"a": 4.317, "c": 15.979}, "sites": [["Sr", "1a", 0, 0, 0], ["Sr", "2c", 0, 0, 0.265], ["Mg", "2d", "1/3", "2/3", 0.4405], ["Cu", "2d", "1/3", "2/3", 0.867], ["As", "2d", "1/3", "2/3", 0.1325], ["As", "2d", "1/3", "2/3", 0.6113]], "relaxed_in": "r²SCAN", "starting_structure": "a calculated one from the Alexandria database"}, "values": {"host_band_gap_eV": 1.0, "stable_charges": [1, 0], "transition_levels": [{"charges": "+1/0", "above_valence_band_eV": 0.86, "below_conduction_band_eV": 0.14}], "formation_energy_with_fermi_level_at_valence_band_top_eV": {"+1": 1.88, "0": 2.74}, "formation_energy_with_fermi_level_in_mid_gap_eV": 2.38, "growth_for_these_energies": {"favours_the_defect": "most", "chemical_potentials_from_elements_at_0_K_eV": {"As": -1.53}, "in_equilibrium_with": ["the phases into which the crystal would decompose, in its place", "elemental Cu", "solid SrCuAs from the Materials Project", "solid SrMg₂As₂ from the Materials Project", "solid Sr₂MgAs₂ from OQMD"]}, "opposite_growth": {"chemical_potentials_from_elements_at_0_K_eV": {"As": -0.1}, "in_equilibrium_with": ["the phases into which the crystal would decompose, in its place", "solid SrCuAs from the Materials Project", "solid SrAs₃ from the Materials Project", "solid SrCu₂As₂ (structure by analogy)"], "adds_to_formation_energy_eV": 1.43}, "unpaired_electrons": {"+1": 0, "0": 1}}, "ground_state": {"method": "r²SCAN", "program": "our DFT code", "energy_above_hull_meV_per_atom": 7, "magnetic_order": "none"}, "notes_on_the_results": {"notes": ["Charges from +3 to −1 were calculated, in a supercell of 77 atoms whose images lie 11.4 Å apart. There, at one mean-value k-point, away from Γ, VASP relaxed ten defect structures with PBEsol, and then, with r²SCAN, the best at each charge that the defect held. A relaxation stops, often at its first step in the second functional, once it is predicted to gain under 4 meV more in the first or 8 meV in the second, and that gain is counted. One that runs out of steps may have up to 50 meV left. The size correction (after Kumagai and Oba) uses a static permittivity of 15.8 to 16.1 by axis. Of two sites it is on the one that is lowest at a charge of +3, by 1.01 eV in PBEsol. Its other charges were started only there, and on another site its levels may differ.", "Aligned by the mean electrostatic potential, HSE06's valence-band top lies 0.31 eV below r²SCAN's, and its conduction-band bottom 0.11 eV above r²SCAN's, whose gap is 0.58 eV with the supercell's settings. Unless it is said below, a deep level stays put while those edges move, so its depth changes by that edge's shift.", "At a charge of 0 the electron has a wide orbital made of the band's own states, so that electron's energy is counted from the conduction-band bottom, and moves with it from r²SCAN to HSE06.", "At a charge of +1, its 4 nearest Mg (at first 2.63 to 2.73 Å away) move by up to 0.1 Å outwards and 0.1 Å inwards, and its 3 nearest Sr (at first 3.18 Å away) move about 0.1 Å outwards. At a charge of 0, with one unpaired electron and 52% of the atoms' spin on one Cu and three Sr, its 4 nearest Mg (at first 2.63 to 2.73 Å away) move by up to 0.1 Å outwards and 0.2 Å inwards, and its 3 nearest Sr (at first 3.18 Å away) move about 0.05 Å outwards.", "These energies put the crystal 7 meV per atom above its competing phases of other formulas, which is within the functional's error, so it is taken as level with them, which narrows the chemical potentials' range or fixes them.", "With the Fermi level at the valence-band top, the formation energy is 4.00 eV at a charge of −1. By these runs that charge is never stable, and in a larger cell the defect may not keep it.", "The remaining notes are on the crystal's structure and ground state.", "At its size, the gap in r²SCAN is typically 20 to 40% too narrow, by our tests, and can be under half the real one."]}, "run_times": {"this_property": ["Our DFT code, r²SCAN single point (11 atoms, 54 k-points): 9 s on 4 vCPUs (AMD EPYC).", "Our DFT code, HSE06 single point with band energies, 2 runs (11 atoms, 98 k-points, bands at 1 k-point): 71 to 73 s each on 16 vCPUs (AMD EPYC).", "Our DFT code, r²SCAN single point with band energies (11 atoms, 98 k-points, bands at 4 k-points): 9 s on 4 vCPUs (AMD EPYC).", "Our DFT code, r²SCAN DFPT Γ-point phonons, permittivity and Born charges with their ground state (11 atoms, 98 k-points, 242-point k-mesh for the density and further k-points of its own for the field's response): 2.4 min on 16 vCPUs (AMD EPYC).", "pydefect, finite-size charge corrections, 10 runs: 3 s each on 4 vCPUs (AMD EPYC), summing to 30 s.", "Its runs, timed or not, include those on the perfect crystal, and any on an element, but not those behind its hull of competing phases."]}}